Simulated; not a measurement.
{"formula": "Li2Ca5F12", "space_group": "C2/m", "property": "orbital make-up of the electronic states", "method": {"name": "r²SCAN, with Löwdin's projections of the states", "program": "our DFT code", "known_error": "In our tests on 61 crystals, our DFT code and VASP agreed within 0.05 eV on a centre and 1 point on a share nine times in ten, but another choice of orbitals often changes a share by 10 to 60% of itself, and typically moves a centre by 0.1 eV, or by 0.3 for an early metal's d and 0.7 for a metal's p."}, "notes": ["Our DFT code projects the states on free atoms' orbitals, made orthogonal by Löwdin's method, and our own script averages over energy, so counts and shares are approximate.", "A shell's centre is the mean energy of the middle 80% of its filled states, over all its element's atoms, and its marks are the means around their 10% and 90% points. Its count includes its share of the bonds, so a formally empty shell has one too.", "What a shell has below the lowest energy that is counted, as in the 2s bands of N, O and F, is left out, so its count can be short.", "Energies are from the valence-band top, and states are counted down to −12 eV. A shell may have gaps between its marks, so its centre is a mean and needn't be a level. Weight in a distant band can pull a mark far out, and the centre too.", "The shares of the highest filled and the lowest empty state are means over any states that are degenerate with them. Those within 0.3 eV can differ, since a flatter band nearby can outweigh that state.", "The empty d shell of Ca is projected on for the shares, and not for the counts.", "The d shell of Ca is wide enough to take in part of the neighbours' states, so its weight in the filled states can be too high.", "The remaining notes are on the crystal's structure and ground state.", "The gap of a halide in r²SCAN is typically 25 to 35% too narrow, by our tests."], "caution": "Some of these results are doubtful; see the notes after them.", "values": {"filled_shells": {"F 2p": {"electrons_per_atom": 5.8, "centre_eV": -1.64, "lower_mark_eV": -2.6, "upper_mark_eV": -0.4}}, "shares_within_0.3_eV_of_the_valence_band_top_percent": {"F 2p": 98, "Ca 3d": 1, "the rest": 1}, "shares_within_0.3_eV_of_the_conduction_band_bottom_percent": {"Ca 3d": 5, "F 2p": 2, "the rest": 93}, "shares_of_the_highest_filled_state_percent": {"F 2p": 99}, "shares_of_the_lowest_empty_state_percent": {"Ca 3d": 4, "the rest": 96}}, "structure": {"cell": {"a": 12.349, "b": 5.795, "c": 7.285, "beta": 107.12}, "sites": [["Li", "4g", 0, 0.2189, 0], ["Ca", "2c", 0, 0, 0.5], ["Ca", "4i", 0.3131, 0, 0.154], ["Ca", "4i", 0.3177, 0, 0.6587], ["F", "4i", 0.0029, 0, 0.8026], ["F", "4i", 0.4983, 0, 0.2005], ["F", "8j", 0.1559, 0.2496, 0.5734], ["F", "8j", 0.1701, 0.263, 0.0907]], "relaxed_in": "r²SCAN", "starting_structure": "a calculated one from the Alexandria database"}, "ground_state": {"method": "r²SCAN", "program": "our DFT code", "energy_above_hull_meV_per_atom": 67, "magnetic_order": "none"}, "notes_on_the_results": {"notes": ["The rest of the states lies in shells that aren't named, such as most elements' outer s, or in no orbital, as between the atoms. At the conduction-band bottom it is so large that the named shells are a poor description. Most metals' empty p shells aren't projected on, so their neighbours' counts and shares take in part of that weight."]}, "run_times": {"this_property": ["Our DFT code, r²SCAN single point with density of states, 2 runs (19 atoms, 100 k-points, 968-point k-mesh for the density of states): 47 to 54 s each on 16 vCPUs (Intel Xeon).", "Of these, the runs added for the analysis of the shells (methods run: r²SCAN) used 13 vCPU-minutes.", "Of these, the runs added for the analysis of the band edges (methods run: r²SCAN) used 14 vCPU-minutes.", "A calculation may also rest on runs that weren't added for it."]}}